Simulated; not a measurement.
{"material": "amorphous SiO₂/largely crystalline HfO₂ with an oxide layer of 75% Ta and 25% Zr", "family": "dipole layers between amorphous silica and largely crystalline hafnia", "design": {"dopant": "Zr", "codopant": "Ta", "share": 75}, "added_cations_1e14_per_cm2": {"Ta": 5.44, "Zr": 1.81}, "method": "Learned potentials made this structure. NEP89 quenched the two films, and PET-MAD relaxed them, and then, with every mass set to 25 u, melted the middle of the stack at 5000 K, held it at 3200 K for 4.5 ps, cooled it to 1400 K in 9 ps and then to 100 K, and relaxed it. r²SCAN at 500 eV (PAW, Γ point, dipole correction) then relaxed it for up to 12 steps, towards 0.12 eV/Å. Atoms tagged 0 stayed where the potentials put them, and those tagged 2 moved as one body. The undoped stacks' and crystalline oxides' values were calculated beforehand in the DFT code, with the same PAW files. A threshold shift is the vacuum step of a blank, which is the same stack with a layer of HfO₂, less this stack's.", "check_against_measurements": "This method missed its check: for six elements, differences between mean shifts were 0.32 V off, where 0.25 was allowed and predicting no change gives 0.44. That supports a large change's direction, and not its size. The other quantities are unchecked. No measured shift was compared for Zr.", "limits": "There is no silicon channel, gate metal or fixed charge, and the layer was put at the interface by hand. The potentials have no explicit long-range electrostatics. PET-MAD's energies favour large dipoles more than r²SCAN's do, so it probably exaggerates differences between layers. The slab's free faces can set its gap. The melt's height is fixed by an assumed volume for each oxide, which the added thickness mostly repeats.", "note": "This is one small glass. Its step scatters from glass to glass by 0.6 to 1.2 V, depending on the layer, so only the mean of many is a prediction. A state's shares are as the DFT code divides it among the atoms, and another division would give other shares.", "zero_of_the_shifts": "The blank only adds HfO₂ to HfO₂, which should shift nothing, yet its vacuum step lies 0.26 ± 0.05 V from that of the stack with no layer, for an unknown cause. So the zero of these shifts is unsure by about that much, and those from the blank were mostly more negative than the measured ones. This layer's mean shift is negative from the blank and positive from the stack with no layer, so the calculation doesn't show which way it moves a threshold.", "threshold_shift_of_all_cells_V": {"mean": -0.092, "standard_error": 0.071, "cells": 126, "mean_from_the_stack_with_no_layer": 0.18}, "r2SCAN": {"vacuum_step_hafnia_less_silica_eV": -0.747, "slab_gap_eV": 3.747, "highest_filled_state_shares": {"O": 0.95, "Si": 0.0, "Hf": 0.05, "Ta": 0.0, "Zr": 0.0}, "lowest_empty_state_shares": {"O": 0.36, "Si": 0.02, "Hf": 0.02, "Ta": 0.55, "Zr": 0.06}, "threshold_shift_V": -0.812, "largest_force_left_eV_per_angstrom": 0.752, "dopants": {"Ta": {"effective_coordination_number": 4.83, "oxygen_bond_angstrom": 1.926, "share_of_its_oxygens_on_Si": 0.26, "share_of_its_oxygens_on_Hf": 0.48}, "Zr": {"effective_coordination_number": 5.37, "oxygen_bond_angstrom": 2.075, "share_of_its_oxygens_on_Si": 0.0, "share_of_its_oxygens_on_Hf": 0.45}}, "Si_O_Si_bridges": 44, "oxygens_on_one_Si": 8, "O_O_bonds": 0}, "structure_from_the_learned_potentials": {"cell_angstrom": [10.5, 10.5, 30.0], "elements": "O O Si O O O O Si Si O O Si O O O Si O O Si Si Si O O Si O O O Si O O Si Si O O O O O Si Si O O O Si Si O O Si O O Si O O O O O O O O O Si O Si Si O O O O Si Si O O Si O Hf O Hf O Hf Hf O O Hf Hf O O O O Hf O O O O O O O Hf O Hf O Hf O Hf O O Hf O O Hf O O O Hf O Hf O O O O O Hf O O O Hf O O O O Hf Hf O Hf Hf Hf O O O Hf O O O O O Hf O Ta O O O O Ta O Ta O O O O O O O O O Zr O Ta O Zr O O Ta Ta", "tags": "011101000101001110010010000011001100010010101110111010100001101011110111112211121121222211222112111112122111222222221111121112121221121222211222111111111111111111111111111", "positions_angstrom": [[2.293, 9.936, 7.397], [7.822, 0.54, 10.159], [3.962, 7.317, 11.784], [2.642, 4.949, 11.11], [10.026, 10.475, 7.602], [9.586, 8.531, 11.684], [7.614, 9.796, 6.294], [3.198, 8.731, 6.803], [0.568, 2.601, 8.87], [3.502, 0.91, 12.542], [9.346, 1.275, 5.506], [2.974, 9.852, 12.675], [1.461, 1.271, 8.878], [9.196, 4.045, 5.637], [5.511, 2.674, 12.025], [6.429, 6.17, 10.064], [9.052, 0.061, 18.635], [6.15, 9.936, 8.449], [1.002, 10.329, 8.297], [6.838, 3.605, 11.957], [3.392, 6.002, 7.679], [3.493, 7.612, 7.956], [0.864, 6.215, 12.593], [0.441, 7.893, 6.003], [5.853, 1.203, 6.488], [0.282, 7.858, 7.644], [1.754, 5.787, 7.746], [6.083, 5.442, 6.945], [7.631, 7.14, 10.608], [5.165, 0.433, 10.697], [0.398, 6.431, 8.455], [9.341, 2.633, 6.426], [6.689, 4.692, 10.744], [3.582, 2.602, 10.369], [2.081, 8.043, 5.731], [0.166, 2.857, 7.328], [4.703, 9.292, 6.321], [2.989, 4.004, 9.847], [6.062, 10.117, 6.833], [10.09, 9.16, 5.422], [4.08, 7.521, 15.76], [6.029, 2.026, 8.948], [2.815, 8.522, 15.57], [9.2, 10.286, 6.197], [0.653, 9.509, 9.692], [1.487, 3.782, 9.338], [0.148, 9.678, 11.226], [9.614, 5.577, 7.859], [9.966, 0.626, 11.55], [4.422, 1.685, 11.406], [9.728, 2.481, 9.752], [6.267, 6.156, 8.388], [7.265, 8.249, 13.101], [4.55, 5.86, 6.478], [1.49, 9.66, 12.138], [10.116, 6.56, 5.491], [7.469, 5.895, 6.172], [5.995, 3.833, 6.949], [8.076, 2.392, 7.406], [6.318, 0.56, 9.587], [8.214, 9.725, 15.424], [9.087, 5.544, 6.282], [8.901, 1.58, 10.798], [3.85, 4.76, 8.649], [1.979, 1.753, 14.882], [2.577, 7.433, 10.929], [5.096, 6.759, 10.788], [1.586, 6.198, 11.185], [6.465, 2.39, 7.431], [4.922, 5.189, 15.021], [0.434, 6.335, 10.039], [8.321, 7.558, 12.043], [6.608, 4.878, 20.801], [8.381, 1.128, 20.321], [4.756, 0.671, 22.569], [8.248, 1.933, 24.148], [3.028, 0.53, 20.756], [1.211, 6.11, 20.524], [3.796, 0.925, 15.262], [6.494, 3.084, 24.577], [0.381, 3.728, 16.773], [2.989, 0.326, 18.379], [9.994, 4.518, 23.046], [6.635, 10.126, 20.733], [4.756, 5.921, 22.564], [10.001, 0.642, 24.522], [1.245, 0.676, 22.564], [4.75, 7.18, 24.145], [6.771, 9.811, 17.611], [3.665, 6.482, 13.147], [10.004, 8.334, 24.575], [8.252, 8.649, 22.762], [4.753, 8.648, 22.756], [4.72, 10.151, 19.124], [7.677, 2.14, 18.482], [4.749, 1.933, 24.148], [10.163, 7.438, 20.574], [4.668, 6.353, 20.446], [1.234, 10.041, 19.034], [6.492, 3.651, 19.143], [1.594, 4.685, 14.507], [1.246, 1.933, 24.147], [9.881, 3.494, 13.915], [1.245, 3.4, 22.755], [1.247, 7.184, 24.142], [2.909, 7.25, 20.472], [2.868, 9.616, 14.298], [10.058, 8.844, 19.118], [6.505, 0.642, 24.52], [4.748, 3.395, 22.753], [2.998, 5.891, 24.507], [10.001, 9.77, 23.048], [8.244, 5.926, 22.565], [2.997, 4.514, 23.043], [8.246, 3.399, 22.757], [1.24, 5.924, 22.562], [6.327, 4.337, 16.972], [1.985, 2.134, 19.0], [9.96, 10.097, 20.944], [5.187, 6.099, 16.964], [6.703, 2.254, 20.77], [2.998, 8.331, 24.573], [9.958, 2.223, 20.567], [5.033, 1.072, 20.565], [9.94, 5.0, 21.009], [6.499, 5.891, 24.521], [6.343, 7.441, 20.74], [6.498, 8.332, 24.578], [2.951, 3.909, 18.751], [6.504, 9.766, 23.051], [8.256, 0.675, 22.566], [1.002, 1.006, 20.511], [8.298, 6.28, 20.482], [6.497, 4.518, 23.048], [4.803, 5.079, 18.842], [9.996, 3.085, 24.575], [2.998, 0.642, 24.515], [8.25, 7.181, 24.149], [2.997, 3.082, 24.573], [7.286, 2.188, 15.682], [2.774, 9.657, 16.709], [1.25, 8.65, 22.751], [9.995, 5.892, 24.517], [3.001, 9.766, 23.048], [6.98, 4.166, 13.476], [3.04, 5.808, 14.902], [4.651, 2.636, 19.324], [5.123, 7.525, 18.517], [5.391, 10.043, 15.002], [2.967, 4.626, 20.745], [6.77, 8.769, 14.918], [0.065, 7.364, 17.872], [10.19, 5.355, 13.859], [8.111, 2.638, 11.713], [6.659, 7.277, 16.038], [9.685, 5.884, 15.537], [3.213, 5.186, 16.825], [1.227, 5.057, 18.809], [8.12, 8.03, 19.151], [9.922, 1.233, 16.041], [1.768, 7.343, 15.193], [3.742, 1.609, 17.054], [8.106, 0.755, 16.911], [4.782, 2.522, 14.662], [0.398, 2.595, 15.331], [4.162, 8.885, 12.177], [10.054, 5.492, 17.553], [8.379, 5.214, 18.719], [8.823, 6.202, 12.818], [6.192, 3.588, 15.132], [6.347, 8.847, 19.148]]}, "structure_after_r2SCAN": {"cell_angstrom": [10.5, 10.5, 30.0], "elements": "O O Si O O O O Si Si O O Si O O O Si O O Si Si Si O O Si O O O Si O O Si Si O O O O O Si Si O O O Si Si O O Si O O Si O O O O O O O O O Si O Si Si O O O O Si Si O O Si O Hf O Hf O Hf Hf O O Hf Hf O O O O Hf O O O O O O O Hf O Hf O Hf O Hf O O Hf O O Hf O O O Hf O Hf O O O O O Hf O O O Hf O O O O Hf Hf O Hf Hf Hf O O O Hf O O O O O Hf O Ta O O O O Ta O Ta O O O O O O O O O Zr O Ta O Zr O O Ta Ta", "tags": "011101000101001110010010000011001100010010101110111010100001101011110111112211121121222211222112111112122111222222221111121112121221121222211222111111111111111111111111111", "positions_angstrom": [[2.293, 9.936, 7.397], [7.844, 0.556, 10.169], [4.043, 7.499, 11.682], [2.647, 5.04, 11.089], [10.026, 10.475, 7.602], [9.697, 8.645, 11.642], [7.614, 9.796, 6.294], [3.198, 8.731, 6.803], [0.568, 2.601, 8.87], [3.602, 1.113, 12.535], [9.346, 1.275, 5.506], [3.069, 10.051, 12.69], [1.461, 1.271, 8.878], [9.196, 4.045, 5.637], [5.629, 2.786, 11.92], [6.52, 6.264, 10.042], [9.068, 0.538, 18.493], [6.15, 9.936, 8.449], [1.002, 10.329, 8.297], [6.953, 3.712, 11.832], [3.392, 6.002, 7.679], [3.493, 7.612, 7.956], [1.011, 6.523, 12.57], [0.441, 7.893, 6.003], [5.853, 1.203, 6.488], [0.282, 7.858, 7.644], [1.754, 5.787, 7.746], [6.083, 5.442, 6.945], [7.716, 7.219, 10.644], [5.191, 0.488, 10.694], [0.398, 6.431, 8.455], [9.341, 2.633, 6.426], [6.798, 4.75, 10.591], [3.605, 2.673, 10.35], [2.081, 8.043, 5.731], [0.166, 2.857, 7.328], [4.703, 9.292, 6.321], [2.967, 4.054, 9.852], [6.062, 10.117, 6.833], [10.09, 9.16, 5.422], [4.455, 7.978, 15.554], [6.029, 2.026, 8.948], [3.125, 8.908, 15.584], [9.2, 10.286, 6.197], [0.72, 9.517, 9.689], [1.464, 3.789, 9.372], [0.256, 9.778, 11.222], [9.614, 5.577, 7.859], [10.057, 0.718, 11.509], [4.515, 1.804, 11.35], [9.697, 2.493, 9.687], [6.267, 6.156, 8.388], [7.366, 8.659, 13.0], [4.55, 5.86, 6.478], [1.602, 9.807, 12.129], [10.116, 6.56, 5.491], [7.469, 5.895, 6.172], [5.995, 3.833, 6.949], [8.076, 2.392, 7.406], [6.344, 0.566, 9.586], [8.572, 10.496, 14.863], [9.087, 5.544, 6.282], [8.931, 1.606, 10.783], [3.85, 4.76, 8.649], [2.237, 2.167, 14.881], [2.686, 7.543, 10.776], [5.196, 6.892, 10.742], [1.673, 6.351, 11.138], [6.465, 2.39, 7.431], [5.272, 5.766, 14.859], [0.468, 6.39, 10.038], [8.374, 7.794, 12.055], [7.115, 5.791, 20.564], [8.861, 1.973, 20.032], [5.3, 1.695, 22.273], [8.792, 2.957, 23.852], [3.578, 1.138, 20.468], [1.692, 7.09, 20.15], [4.123, 1.422, 14.968], [7.038, 4.108, 24.281], [0.682, 4.16, 16.882], [3.496, 0.82, 18.202], [10.538, 5.542, 22.75], [7.194, 10.992, 20.479], [5.299, 6.945, 22.268], [10.545, 1.666, 24.226], [1.788, 1.7, 22.269], [5.294, 8.204, 23.85], [7.106, 10.146, 16.942], [3.74, 6.665, 13.029], [10.547, 9.358, 24.279], [8.795, 9.673, 22.466], [5.296, 9.672, 22.461], [5.376, 10.89, 18.848], [8.078, 2.81, 18.175], [5.292, 2.957, 23.852], [10.584, 8.425, 20.601], [5.166, 7.24, 20.137], [1.549, 10.923, 18.738], [7.051, 4.453, 18.889], [1.819, 5.044, 14.574], [1.789, 2.957, 23.851], [10.05, 3.966, 14.024], [1.788, 4.424, 22.46], [1.791, 8.208, 23.846], [3.426, 8.17, 20.047], [3.003, 9.977, 14.318], [10.482, 9.623, 19.057], [7.048, 1.666, 24.224], [5.291, 4.419, 22.458], [3.541, 6.915, 24.212], [10.544, 10.794, 22.753], [8.787, 6.95, 22.269], [3.54, 5.538, 22.747], [8.789, 4.423, 22.462], [1.783, 6.948, 22.266], [6.766, 4.931, 16.704], [2.658, 2.823, 18.719], [10.456, 11.058, 20.663], [5.741, 6.762, 16.699], [7.226, 3.128, 20.516], [3.542, 9.355, 24.278], [10.476, 3.082, 20.004], [5.583, 1.862, 20.259], [10.46, 5.921, 20.652], [7.042, 6.915, 24.225], [6.844, 8.38, 20.436], [7.042, 9.356, 24.283], [3.545, 4.657, 18.612], [7.047, 10.79, 22.755], [8.8, 1.699, 22.271], [1.526, 1.911, 20.185], [8.799, 7.078, 20.217], [7.04, 5.542, 22.752], [5.384, 5.866, 18.613], [10.539, 4.109, 24.279], [3.542, 1.666, 24.22], [8.793, 8.205, 23.854], [3.541, 4.106, 24.277], [7.305, 2.576, 15.482], [3.114, 9.913, 16.804], [1.794, 9.674, 22.456], [10.538, 6.916, 24.222], [3.545, 10.79, 22.752], [7.134, 4.468, 13.242], [3.314, 6.181, 14.869], [5.203, 3.393, 19.023], [5.721, 8.279, 18.233], [5.623, 10.564, 14.601], [3.603, 5.596, 20.534], [7.101, 9.413, 14.809], [0.713, 7.854, 18.24], [10.377, 5.812, 13.926], [8.195, 2.694, 11.7], [7.19, 7.788, 15.798], [10.148, 6.476, 15.638], [3.65, 5.57, 16.732], [1.782, 5.619, 18.724], [8.662, 8.584, 18.763], [10.211, 1.782, 15.995], [2.101, 7.674, 15.279], [4.334, 1.88, 16.793], [8.362, 1.306, 16.638], [4.829, 3.193, 14.453], [0.748, 3.143, 15.352], [4.198, 9.046, 12.146], [10.583, 5.984, 17.593], [8.789, 5.789, 18.525], [8.907, 6.555, 12.986], [6.366, 4.094, 14.941], [6.96, 9.608, 18.854]]}, "run_times": ["melt and quench of 2 cells with the learned potential PET-MAD, 64 runs (171 atoms): 2,105 to 7,622 s each on 4 vCPUs (AMD EPYC, Intel Xeon).", "r²SCAN relaxation, 127 runs (171 atoms): 131 to 678 s each on 16 vCPUs (AMD EPYC, Intel Xeon).", "HSE06 single point, 4 runs (171 atoms): 549 to 724 s each on 16 vCPUs (AMD EPYC)."]}